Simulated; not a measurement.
{"formula": "La2Mn3Cu9P7", "space_group": "P-6", "property": "Bader charges", "method": {"name": "r²SCAN, with Bader's analysis of the density", "program": "our DFT code", "known_error": "In our tests on over 100 crystals, our DFT code's and VASP's mean charges of an element differed by 0.01 e in the median, and by about 0.3 e at most, in perchlorates, where our DFT code's match a calculation with all the electrons."}, "notes": ["Sites are numbered by element in the order of the structure's list, and are given only where an element's atoms differ by 0.05 e or more.", "A Bader charge is not an oxidation state: in a salt it's usually smaller, and in an alloy it also counts how the atoms share the space.", "Our own script averages the atoms' charges, and gives any maximum of the density on a bond between two like atoms of a non-metal or metalloid to those atoms.", "Electrons between the atoms, as in an electride, count as an atom's unless the density has a maximum there.", "The remaining notes are on the crystal's structure and ground state.", "r²SCAN can give a metal moments that are too large, or that the real one lacks, and can choose the wrong order."], "caution": "The crystal's structure or ground state is in some doubt; see the notes after the results.", "values": {"mean_charges_e": {"La": 1.58, "Mn": 0.99, "Cu": 0.18, "P": -1.1}, "charges_of_unlike_sites_e": {"P1": -1.21, "P2": -1.08, "P3": -1.09}, "mean_basin_volumes_Å3": {"La": 19.7, "Mn": 11.4, "Cu": 12.0, "P": 18.5}}, "structure": {"cell": {"a": 9.596, "c": 3.894}, "sites": [["La", "1a", 0, 0, 0], ["La", "1d", "1/3", "2/3", 0.5], ["Mn", "3j", 0.4497, 0.212, 0], ["Cu", "3j", 0.0888, 0.7098, 0], ["Cu", "3k", 0.0345, 0.2811, 0.5], ["Cu", "3k", 0.5078, 0.4532, 0.5], ["P", "1f", "2/3", "1/3", 0.5], ["P", "3j", 0.076, 0.4464, 0], ["P", "3k", 0.2517, 0.2195, 0.5]], "relaxed_in": "r²SCAN", "starting_structure": "a measured one from the Crystallography Open Database"}, "ground_state": {"method": "r²SCAN", "program": "our DFT code", "energy_above_hull_meV_per_atom": 0, "magnetic_order": "ferrimagnetic", "kind_of_order_is_decided_in_this_method": false}, "notes_on_the_results": {"notes": ["The remaining notes are on the crystal's structure and ground state.", "The magnetic order is undecided, since the lowest states are too close to rank with confidence.", "A non-collinear magnetic order, of which none was calculated, is likely to be lower.", "In its magnetic order, a distortion shifts atoms by up to 0.03 Å, which is averaged out in the structure that is given."]}, "run_times": {"this_property": ["Our DFT code, r²SCAN single point with Bader charges (21 atoms, 468 k-points, spin-polarised): 5.0 min on 16 vCPUs (AMD EPYC)."]}}